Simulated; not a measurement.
{"formula": "C15H21NO3", "space_group": "P2_1", "property": "electric field gradients and quadrupole couplings", "method": {"name": "r²SCAN+rVV10", "program": "dft", "known_error": "In our tests on 74 crystals, 83 quadrupole couplings of various elements lay typically 10% from the measured ones, and within 25% four times in five, though small ones can be far off."}, "notes": ["The gradients are for atoms at rest. Vzz is the tensor's principal value of largest size. A coupling is the size of eQVzz/h, for the isotope's tabulated quadrupole moment Q (Stone, IAEA, INDC(NDS)-0833, 2021). A site's number counts its element's sites in the structure's order.", "Our tests had no ²H, and no ¹⁴N in a molecule. Where water or a CH₃, NH₃ or NH₄ group turns, a measured coupling is an average, and can be far smaller.", "The remaining notes are on the crystal's structure and ground state.", "In a crystal of molecules, the gap in r²SCAN+rVV10 was typically 35 to 45% narrower than by G₀W₀ in our tests."], "caution": "Some of these results are doubtful; see the notes after them.", "values": {"sites": {"C1": {"Vzz_1e21_V_per_m2": 3.73, "asymmetry": 0.2}, "C2": {"Vzz_1e21_V_per_m2": 3.35, "asymmetry": 0.18}, "C3": {"Vzz_1e21_V_per_m2": -3.2, "asymmetry": 0.49}, "C4": {"Vzz_1e21_V_per_m2": 1.92, "asymmetry": 0.31}, "C5": {"Vzz_1e21_V_per_m2": 2.19, "asymmetry": 0.1}, "C6": {"Vzz_1e21_V_per_m2": 1.77, "asymmetry": 0.12}, "C7": {"Vzz_1e21_V_per_m2": 2.02, "asymmetry": 0.14}, "C8": {"Vzz_1e21_V_per_m2": 4.3, "asymmetry": 0.2}, "C9": {"Vzz_1e21_V_per_m2": 2.09, "asymmetry": 0.12}, "C10": {"Vzz_1e21_V_per_m2": 1.95, "asymmetry": 0.16}, "C11": {"Vzz_1e21_V_per_m2": -3.3, "asymmetry": 0.43}, "C12": {"Vzz_1e21_V_per_m2": 2.12, "asymmetry": 0.16}, "C13": {"Vzz_1e21_V_per_m2": 0.45, "asymmetry": 0.49}, "C14": {"Vzz_1e21_V_per_m2": 4.36, "asymmetry": 0.14}, "C15": {"Vzz_1e21_V_per_m2": -0.5, "asymmetry": 0.55}, "H1": {"Vzz_1e21_V_per_m2": 2.55, "asymmetry": 0.07, "isotope": "2H", "quadrupole_coupling_size_MHz": 0.176, "highest_NQR_line_MHz": 0.136}, "H2": {"Vzz_1e21_V_per_m2": 2.48, "asymmetry": 0.07, "isotope": "2H", "quadrupole_coupling_size_MHz": 0.171, "highest_NQR_line_MHz": 0.131}, "H3": {"Vzz_1e21_V_per_m2": 2.72, "asymmetry": 0.06, "isotope": "2H", "quadrupole_coupling_size_MHz": 0.188, "highest_NQR_line_MHz": 0.144}, "H4": {"Vzz_1e21_V_per_m2": 2.88, "asymmetry": 0.06, "isotope": "2H", "quadrupole_coupling_size_MHz": 0.199, "highest_NQR_line_MHz": 0.152}, "H5": {"Vzz_1e21_V_per_m2": 2.59, "asymmetry": 0.06, "isotope": "2H", "quadrupole_coupling_size_MHz": 0.179, "highest_NQR_line_MHz": 0.137}, "H6": {"Vzz_1e21_V_per_m2": 2.45, "asymmetry": 0.04, "isotope": "2H", "quadrupole_coupling_size_MHz": 0.169, "highest_NQR_line_MHz": 0.128}, "H7": {"Vzz_1e21_V_per_m2": 2.56, "asymmetry": 0.05, "isotope": "2H", "quadrupole_coupling_size_MHz": 0.177, "highest_NQR_line_MHz": 0.135}, "H8": {"Vzz_1e21_V_per_m2": 2.74, "asymmetry": 0.04, "isotope": "2H", "quadrupole_coupling_size_MHz": 0.189, "highest_NQR_line_MHz": 0.144}, "H9": {"Vzz_1e21_V_per_m2": 2.71, "asymmetry": 0.09, "isotope": "2H", "quadrupole_coupling_size_MHz": 0.187, "highest_NQR_line_MHz": 0.144}, "H10": {"Vzz_1e21_V_per_m2": 2.9, "asymmetry": 0.06, "isotope": "2H", "quadrupole_coupling_size_MHz": 0.2, "highest_NQR_line_MHz": 0.153}, "H11": {"Vzz_1e21_V_per_m2": 2.94, "asymmetry": 0.08, "isotope": "2H", "quadrupole_coupling_size_MHz": 0.203, "highest_NQR_line_MHz": 0.157}, "H12": {"Vzz_1e21_V_per_m2": 2.81, "asymmetry": 0.02, "isotope": "2H", "quadrupole_coupling_size_MHz": 0.194, "highest_NQR_line_MHz": 0.146}, "H13": {"Vzz_1e21_V_per_m2": 2.71, "asymmetry": 0.09, "isotope": "2H", "quadrupole_coupling_size_MHz": 0.187, "highest_NQR_line_MHz": 0.145}, "H14": {"Vzz_1e21_V_per_m2": 2.81, "asymmetry": 0.03, "isotope": "2H", "quadrupole_coupling_size_MHz": 0.194, "highest_NQR_line_MHz": 0.147}, "H15": {"Vzz_1e21_V_per_m2": 2.81, "asymmetry": 0.02, "isotope": "2H", "quadrupole_coupling_size_MHz": 0.194, "highest_NQR_line_MHz": 0.147}, "H16": {"Vzz_1e21_V_per_m2": 2.54, "asymmetry": 0.05, "isotope": "2H", "quadrupole_coupling_size_MHz": 0.175, "highest_NQR_line_MHz": 0.134}, "H17": {"Vzz_1e21_V_per_m2": 2.74, "asymmetry": 0.07, "isotope": "2H", "quadrupole_coupling_size_MHz": 0.19, "highest_NQR_line_MHz": 0.145}, "H18": {"Vzz_1e21_V_per_m2": 2.76, "asymmetry": 0.02, "isotope": "2H", "quadrupole_coupling_size_MHz": 0.191, "highest_NQR_line_MHz": 0.144}, "H19": {"Vzz_1e21_V_per_m2": 2.75, "asymmetry": 0.02, "isotope": "2H", "quadrupole_coupling_size_MHz": 0.19, "highest_NQR_line_MHz": 0.144}, "H20": {"Vzz_1e21_V_per_m2": 2.68, "asymmetry": 0.08, "isotope": "2H", "quadrupole_coupling_size_MHz": 0.185, "highest_NQR_line_MHz": 0.142}, "H21": {"Vzz_1e21_V_per_m2": 2.64, "asymmetry": 0.08, "isotope": "2H", "quadrupole_coupling_size_MHz": 0.183, "highest_NQR_line_MHz": 0.141}, "O1": {"Vzz_1e21_V_per_m2": -19.1, "asymmetry": 0.8, "isotope": "17O", "quadrupole_coupling_size_MHz": 11.8, "highest_NQR_line_MHz": 3.22}, "O2": {"Vzz_1e21_V_per_m2": 17.4, "asymmetry": 0.86, "isotope": "17O", "quadrupole_coupling_size_MHz": 10.8, "highest_NQR_line_MHz": 2.92}, "O3": {"Vzz_1e21_V_per_m2": 17.5, "asymmetry": 0.8, "isotope": "17O", "quadrupole_coupling_size_MHz": 10.8, "highest_NQR_line_MHz": 2.96}, "N": {"Vzz_1e21_V_per_m2": -11.3, "asymmetry": 0.03, "Vzz_axis": "at 71° to its shortest bond (to C)", "isotope": "14N", "quadrupole_coupling_size_MHz": 5.59, "highest_NQR_line_MHz": 4.24}}}, "structure": {"cell": {"a": 9.224, "b": 4.889, "c": 14.245, "beta": 95.91}, "sites": [["C", "2a", 0.0035, 0, 0.0915], ["C", "2a", 0.0168, 0.778, 0.2341], ["C", "2a", 0.027, 0.4317, 0.3644], ["C", "2a", 0.0996, 0.5808, 0.2997], ["C", "2a", 0.1035, 0.2505, 0.4262], ["C", "2a", 0.1462, 0.2175, 0.7757], ["C", "2a", 0.1609, 0.4713, 0.9184], ["C", "2a", 0.1893, 0.1848, 0.6761], ["C", "2a", 0.2491, 0.5489, 0.3], ["C", "2a", 0.2531, 0.217, 0.4255], ["C", "2a", 0.3264, 0.3696, 0.3625], ["C", "2a", 0.3787, 0.4132, 0.8427], ["C", "2a", 0.3783, 0.1453, 0.1263], ["C", "2a", 0.4482, 0.6483, 0.591], ["C", "2a", 0.4573, 0.6805, 0.8681], ["H", "2a", 0.0371, 0.1948, 0.1258], ["H", "2a", 0.0307, 0.9856, 0.264], ["H", "2a", 0.0423, -0.006, 0.0217], ["H", "2a", 0.0449, 0.1331, 0.4746], ["H", "2a", 0.1579, 0.368, 0.6343], ["H", "2a", 0.1652, 0.0199, 0.813], ["H", "2a", 0.1915, 0.291, 0.9627], ["H", "2a", 0.2085, 0.6506, 0.9558], ["H", "2a", 0.3053, 0.1476, 0.6742], ["H", "2a", 0.3065, 0.6613, 0.2497], ["H", "2a", 0.3093, 0.0729, 0.4741], ["H", "2a", 0.3214, 0.3366, 0.1078], ["H", "2a", 0.3353, 0.6693, 0.6057], ["H", "2a", 0.3396, -0.0086, 0.0739], ["H", "2a", 0.3445, 0.0795, 0.194], ["H", "2a", 0.4094, 0.2587, 0.8979], ["H", "2a", 0.4182, 0.3367, 0.7779], ["H", "2a", 0.4217, 0.8316, 0.8141], ["H", "2a", 0.4271, 0.7593, 0.9354], ["H", "2a", 0.4545, 0.6693, 0.515], ["H", "2a", 0.4903, 0.4466, 0.6138], ["O", "2a", 0.0717, 0.7791, 0.1445], ["O", "2a", 0.1202, 0.9495, 0.6315], ["O", "2a", 0.4736, 0.3595, 0.3573], ["N", "2a", 0.2202, 0.4446, 0.8274]], "relaxed_in": "r²SCAN+rVV10", "starting_structure": "a measured one from the Crystallography Open Database"}, "ground_state": {"method": "r²SCAN+rVV10", "program": "dft", "energy_above_hull_meV_per_atom": 184, "magnetic_order": "none"}, "notes_on_the_results": {"notes": ["Among the atoms of N, Vzz lies along 2 different directions.", "By Löwdin's projections, N's p orbital along the axis of Vzz holds 1.69 electrons, and the two across it 1.13 each on average. These counts move charge from anions to cations, so they compare only between sites with like neighbours, and to about 0.03 electron. In our tests such counts followed large changes of a gradient, but not always those of about 10%.", "Where the asymmetry is near 1, Vzz's sign and axis say little."]}, "run_times": {"this_property": ["r²SCAN+rVV10 single point with electric field gradients (80 atoms, 60 k-points): 27 s on 16 vCPUs (AMD EPYC).", "r²SCAN+rVV10 single point (80 atoms, 60 k-points): 36 s on 16 vCPUs (AMD EPYC).", "Together these used 17 vCPU-minutes."]}}